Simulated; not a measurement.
{"material": "amorphous Sc₂O₃", "defect": "Sn in place of Sc", "method": "These results are calculated by density functional theory, in the hybrid HSE06 unless a key names another functional. The film is modelled by 6 periodic cells, with no surface, which were chosen from 11 for a low energy and a wide gap. First the learned potential PET-MAD-S 1.6 quenched them from the melt at about 300 K/ps, with springs to keep hot anions from pairing. r²SCAN then aged each by keeping whichever of over 100 local disturbances lowered it, and r²SCAN+rVV10 relaxed it to zero stress. Plain r²SCAN then relaxed its atoms once more. Each site is a random Sc atom of a cell. The film only relaxes about the defect, and isn't melted or annealed with it, so an impurity that was there during growth may be bonded otherwise. Our plane-wave PAW DFT code relaxed each charge at fixed volume and spin, first in r²SCAN (500 eV) from distorted starts and from the neighbouring charges' structures, and then in HSE06 (450 eV) from the best of those, at Γ. Spin–orbit coupling and zero-point motion are left out. Charged cells have Kumagai and Oba's correction, and vertical levels that of Gake et al., both in our own code, with the film's dielectric constants from perturbation theory in r²SCAN, at Γ in one to three of its cells.", "known_error": "In our tests, mostly on vacancies, H and main-group guests in oxides and nitrides, a site's thermodynamic level in HSE06 moved by 0.05 eV in VASP at the same structures (root mean square), by 0.2 in a cell four times as large, and by 0.2 with 60% more starts, which moved a mean of six sites by 0.1. Most hardly moved, and a few by 1 eV or more. Those starts moved HSE06's vertical levels by 0.4 eV, and formation energies in both HSE06 and r²SCAN by 0.2, apart from two sites in Si₃N₄. Where we compared them, HSE06's gaps of such cells lay from about 1.5 eV under measured ones (SiO₂ and AlN) to about 1 over (Nb₂O₅), so whether a level near an edge is in a real film's gap isn't settled.", "check_against_measurements": "In HSE06, eleven vertical levels in amorphous oxides were 0.9 eV from measured absorption, photoemission and detrapping energies (root mean square), which misses our bar of 0.6, though an absorption also has the attraction that these leave out. The error in a change was 1.2 eV, against 2.1 for predicting none. HSE06's thermodynamic levels in two silicate glasses failed against redox potentials in melts: under 80% of pairs were in order, and changes were worse than predicting none. A melt compensates each charge and these cells don't, and the errors follow the defect's charge, by about 1 eV for each unit.", "definitions": "A level is the Fermi level at which two relaxed charges are equal in energy, whatever barrier lies between them. A vertical level keeps the atoms of its first charge, and has no attraction between electron and hole. Each method's edges are its own highest filled and lowest empty levels of the same cell with nothing added. They can be tail states, and they and the film's own traps can lie on the miscoordinated atoms that a fast quench leaves. U is the level at which a charge gains an electron less that at which it loses one. It is given only at sites where every carrier is on or beside the defect, and the spin on the Sn changes in both steps with no bond between anions made or broken, so its mean needn't be the difference of the mean levels. A carrier counts as spread if under about half of it lies in a sphere of 15 atoms' volume. So small a cell can't hold a shallow, hydrogen-like state. A state with no unpaired electron is spin-restricted. Each method has its own state of each charge, which is the lowest that it found, except that one with a spread carrier has to be 0.7 eV lower to count, and one with a carrier trapped elsewhere 0.5 eV. Charges that weren't tried can be lower, as the film itself can trap further carriers. A bond is any contact within 0.45 Å of the covalent radii's sum that no third atom bridges at over 80°. Formation energies have the Fermi level at the method's own valence edge, and exchange atoms with grey Sn and hcp Sc. They leave out what the glass itself gained, where undoing the defect shows a gain. If the Sn held all the change, its formal valence would be the charge plus 3. An atom's spin or share is that in its Voronoi cell.", "charges_tried": ["+1", "0", "−1"], "site": "5 of 6", "place_angstrom": [7.3, 9.84, 7.71], "bonds_of_the_Sc_that_was_there_in_r2scan": "O at 2.12, O at 2.14, O at 2.18, O at 2.20, O at 2.25, O at 2.26, O at 2.48 Å", "the_host_cells_atoms_by_number_of_bonds_in_r2scan": {"O": {"3": 8, "4": 53, "5": 2}, "Sc": {"5": 11, "6": 26, "7": 5}}, "structure_before_relaxing_made_from_the_r2scan_host": {"lattice_angstrom": [[10.518, -0.123, 0.108], [-0.118, 10.982, 0.083], [0.105, 0.084, 10.846]], "positions_angstrom": {"O1": [6.5, -0.03, 3.46], "O2": [6.84, 2.67, 5.05], "O3": [3.23, 4.29, 2.77], "O4": [3.95, -0.95, 3.33], "O5": [5.04, 7.86, 0.3], "O6": [5.99, 0.11, 6.39], "O7": [1.18, 1.28, 5.27], "O8": [9.23, 2.09, 10.16], "O9": [8.89, 8.97, 6.63], "O10": [5.4, 5.91, -1.46], "O11": [10.9, 10.58, 10.19], "O12": [6.25, -0.32, 0.74], "O13": [9.0, -0.37, 1.39], "O14": [6.27, 8.39, 5.98], "O15": [8.16, 3.49, 7.5], "O16": [5.26, 9.25, 8.31], "O17": [3.16, 1.71, 8.37], "O18": [5.86, 2.42, 2.44], "O19": [6.55, 3.13, 10.33], "O20": [8.63, 0.66, 7.03], "O21": [10.67, 5.75, 2.15], "O22": [0.53, 10.8, 7.45], "O23": [5.48, 3.18, 7.77], "O24": [0.5, 2.74, 8.07], "O25": [7.52, 6.22, 3.82], "O26": [0.6, 2.98, 2.21], "O27": [2.74, 4.35, 7.74], "O28": [1.46, 2.12, 10.8], "O29": [7.48, 7.95, 8.78], "O30": [11.72, 0.1, 1.99], "O31": [9.42, 0.78, 4.06], "O32": [5.35, 4.83, 4.64], "O33": [3.49, 9.95, 0.95], "O34": [5.79, 8.33, 3.07], "O35": [3.35, 1.62, 3.09], "O36": [3.02, 10.1, 9.26], "O37": [5.55, 5.5, 1.45], "O38": [8.7, 8.67, 3.5], "O39": [9.23, 3.96, 4.58], "O40": [8.34, 5.58, 9.3], "O41": [8.46, 2.61, 1.83], "O42": [0.13, 5.57, 7.64], "O43": [3.38, 10.1, 5.92], "O44": [1.27, 3.91, 5.24], "O45": [11.55, 6.57, 4.77], "O46": [8.19, 5.34, 1.13], "O47": [3.52, 7.18, 3.81], "O48": [-0.1, 8.02, 9.47], "O49": [8.73, 6.26, 6.18], "O50": [6.28, 5.56, 6.9], "O51": [2.6, 6.85, 1.38], "O52": [7.87, 8.06, 0.92], "O53": [2.52, 6.78, 9.68], "O54": [5.7, 11.73, 9.17], "O55": [8.25, 10.55, 9.48], "O56": [1.39, 8.05, 7.1], "O57": [3.48, 4.03, 10.62], "O58": [3.83, 2.79, 5.69], "O59": [3.76, 6.68, 6.73], "O60": [0.93, 9.63, 4.45], "O61": [-0.04, 8.36, 1.3], "O62": [3.76, 12.43, 0.53], "O63": [0.44, 4.79, 10.35], "Sc64": [4.93, 9.73, 10.27], "Sc65": [2.27, 8.16, 5.33], "Sc66": [4.77, 0.51, 2.03], "Sc67": [1.0, 6.9, 11.03], "Sc68": [4.08, 6.03, 10.86], "Sc69": [-0.15, 9.83, 2.69], "Sc70": [2.46, 0.13, 4.19], "Sc71": [1.27, 9.39, 8.56], "Sc72": [10.0, 0.84, 8.66], "Sc73": [1.88, 3.52, 9.44], "Sc74": [7.03, 6.83, 10.56], "Sc75": [2.06, 2.59, 6.62], "Sc76": [2.07, 5.88, 3.12], "Sc77": [4.53, 3.13, 3.89], "Sc78": [4.14, 10.96, 7.67], "Sc79": [3.9, 8.4, 2.1], "Sc80": [8.91, 6.89, 2.31], "Sc81": [9.2, 7.08, 8.05], "Sc82": [5.51, 6.31, 3.33], "Sc83": [9.27, 9.21, -0.13], "Sc84": [2.1, 6.3, 7.84], "Sc85": [7.44, 4.71, 5.33], "Sc86": [7.19, 9.55, 2.24], "Sc87": [7.39, 1.07, 10.39], "Sc88": [6.74, 4.52, 8.58], "Sc89": [9.63, 4.0, 8.81], "Sc90": [10.09, -0.31, 5.8], "Sc91": [7.99, 7.82, 5.19], "Sc92": [4.67, 2.43, 9.55], "Sc93": [5.48, 7.33, 7.62], "Sc94": [4.44, 4.57, 6.56], "Sc95": [2.24, 11.23, 10.89], "Sc96": [10.63, 2.53, 4.25], "Sc97": [6.94, 1.9, 6.86], "Sc98": [2.62, 2.8, 1.51], "Sc99": [7.62, 1.66, 3.51], "Sc100": [6.74, 3.82, 1.28], "Sc101": [9.84, 4.16, 1.33], "Sc102": [5.27, 9.84, 4.9], "Sc103": [-0.06, 5.33, 5.59], "Sc104": [-0.33, 1.41, 0.99], "Sn105": [7.3, 9.84, 7.71]}}, "gap_in_hse06_ev": 5.32, "gap_in_r2scan_ev": 4.04, "levels": [{"charges": "+1/0", "above_valence_edge_in_hse06_ev": 3.99, "below_conduction_edge_in_hse06_ev": 1.33, "above_valence_edge_in_r2scan_ev": 3.19}, {"charges": "0/−1", "above_valence_edge_in_hse06_ev": 3.31, "below_conduction_edge_in_hse06_ev": 2.01, "above_valence_edge_in_r2scan_ev": 2.58}, {"charges": "+1/−1", "above_valence_edge_in_hse06_ev": 3.65, "below_conduction_edge_in_hse06_ev": 1.67, "above_valence_edge_in_r2scan_ev": 2.89}], "vertical_levels": [{"from_charge": "+1", "to_charge": "0", "above_valence_edge_in_hse06_ev": 5.16, "below_conduction_edge_in_hse06_ev": 0.17}, {"from_charge": "0", "to_charge": "+1", "above_valence_edge_in_hse06_ev": 2.42, "below_conduction_edge_in_hse06_ev": 2.9}, {"from_charge": "0", "to_charge": "−1", "above_valence_edge_in_hse06_ev": 4.5, "below_conduction_edge_in_hse06_ev": 0.82}, {"from_charge": "−1", "to_charge": "0", "above_valence_edge_in_hse06_ev": 2.13, "below_conduction_edge_in_hse06_ev": 3.19}], "u_by_charge_in_hse06_ev": {"0": -0.67}, "states_in_hse06": [{"charge": "+1", "unpaired_electrons": 0, "lowest_of_the_charges_tried_at_fermi_levels": "below 3.65 eV", "formation_energy_in_r2scan_ev": 3.73, "correction_included_in_hse06_ev": 0.14, "bonds_of_the_added_Sn": "O at 2.05, O at 2.07, O at 2.11, O at 2.13, O at 2.15, O at 2.26 Å", "unpaired_electrons_tried_in_either_method": [0], "starts": {"HSE06": 1, "r²SCAN": 7}, "largest_force_ev_per_angstrom": 0.023, "relaxed_positions_of_atoms_that_moved_over_0.15_angstrom": {"O6": [6.12, 0.04, 6.45], "O9": [8.79, 9.07, 6.57]}}, {"charge": "0", "unpaired_electrons": 1, "carriers": "on or beside the defect", "formation_energy_in_r2scan_ev": 6.93, "bonds_of_the_added_Sn": "O at 2.11, O at 2.13, O at 2.15, O at 2.30, O at 2.38 Å", "atoms_with_most_spin": [{"atom": "Sn105", "spin": 0.39}, {"atom": "O16", "spin": 0.1, "from_the_added_atom_angstrom": 2.3, "bonds": "Sc at 2.06, Sc at 2.06, Sc at 2.15, Sn at 2.30 Å"}], "unpaired_electrons_tried_in_either_method": [1], "starts": {"HSE06": 1, "r²SCAN": 11}, "largest_force_ev_per_angstrom": 0.025, "relaxed_positions_of_atoms_that_moved_over_0.15_angstrom": {"O6": [5.8, 0.28, 6.26], "O14": [6.2, 8.32, 5.85]}}, {"charge": "−1", "unpaired_electrons": 0, "carriers": "on or beside the defect", "lowest_of_the_charges_tried_at_fermi_levels": "above 3.65 eV", "formation_energy_in_r2scan_ev": 9.51, "correction_included_in_hse06_ev": 0.02, "bonds_of_the_added_Sn": "O at 2.19, O at 2.19, O at 2.24 Å", "unpaired_electrons_tried_in_either_method": [0, 2], "starts": {"HSE06": 2, "r²SCAN": 19}, "largest_force_ev_per_angstrom": 0.018, "relaxed_positions_of_atoms_that_moved_over_0.15_angstrom": {"O6": [5.6, 0.42, 6.16], "O9": [9.07, 8.9, 6.61], "O14": [6.19, 8.3, 5.79], "O16": [4.99, 9.15, 8.23], "O20": [8.9, 0.87, 6.96], "O34": [5.79, 8.31, 2.91], "O43": [3.31, 9.99, 5.85], "O44": [1.17, 3.86, 5.36], "O55": [8.37, 10.61, 9.55]}}]}